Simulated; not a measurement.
{"formula": "Ba13Sn8Si6As22", "space_group": "I-42m", "property": "point defect", "of": {"defect": "As on Si's site", "site": ["Si", "4d", 0, 0.5, 0.25]}, "method": {"name": "HSE06 supercell at one k-point, with the atoms held where r²SCAN+rVV10 left them after a search in PBEsol, and corrected for its size", "program": "VASP 6.6.1, with our DFT code for the band gap and the permittivities, and pydefect 0.10.1 for the correction"}, "notes": ["Only the nearest neighbours are listed, so longer bonds may be left out."], "caution": "Some of these results are doubtful; see the notes after them.", "structure": {"cell": {"a": 14.488, "c": 13.624}, "sites": [["Ba", "2a", 0, 0, 0], ["Ba", "8i", 0.1675, 0.1675, 0.326], ["Ba", "16j", 0.1255, 0.367, 0.5844], ["Sn", "16j", 0.0497, 0.2279, 0.8334], ["Si", "4d", 0, 0.5, 0.25], ["Si", "8i", 0.0846, 0.0846, 0.5994], ["As", "4e", 0, 0, 0.2844], ["As", "8g", 0.1868, 0, 0.5], ["As", "8i", 0.1695, 0.1695, 0.9738], ["As", "8i", 0.1791, 0.1791, 0.6981], ["As", "16j", 0.0922, 0.3982, 0.3444]], "relaxed_in": "r²SCAN+rVV10", "starting_structure": "a measured one from the Crystallography Open Database"}, "values": {"host_band_gap_eV": 1.18, "stable_charges": [1, 0, -1], "transition_levels": [{"charges": "+1/0", "above_valence_band_eV": 1.0, "below_conduction_band_eV": 0.17}, {"charges": "0/-1", "above_valence_band_eV": 1.08, "below_conduction_band_eV": 0.1}]}, "ground_state": {"method": "r²SCAN+rVV10", "program": "our DFT code", "energy_above_hull_meV_per_atom": 0, "magnetic_order": "none"}, "notes_on_the_results": {"notes": ["Charges from +1 to −1 were calculated, in a supercell of 49 atoms whose images lie 12.3 Å apart. There, at one mean-value k-point, away from Γ, VASP relaxed eleven defect structures with PBEsol, and then, with r²SCAN+rVV10, the best at each charge that the defect held. A relaxation stops, often at its first step in the second functional, once it is predicted to gain under 4 meV more in the first or 8 meV in the second, and that gain is counted. One that runs out of steps may have up to 50 meV left. The size correction (after Kumagai and Oba) uses a static permittivity taken as 20 to 23 by axis. In our DFT code's perturbation theory with r²SCAN a polar vibration is too near zero in frequency to fix the permittivity, and that vibration is taken as real and very soft. Of two sites it is on the one that is lowest at a charge of +1, by 0.03 eV in PBEsol. Its other charges were started only there, and on another site its levels may differ.", "VASP then ran HSE06 on three of the defect's structures and on the perfect cell, with the atoms held. Those are the states that were stable in r²SCAN or might become so, and the hybrid hasn't tested any other charge. The valence-band top is the perfect cell's highest level, moved by r²SCAN's step from its k-point to the true top, and the gap of 1.2 eV is HSE06's by our DFT code. These values leave out spin–orbit coupling, which narrows the ground state's gap by 0.02 eV.", "As the Fermi level rises through the gap, the defect's charge goes from +1 to 0, then −1. (+1/0) lies 1.00 eV above the valence-band top and 0.17 eV below the conduction-band bottom. (0/−1) lies 1.08 eV above the valence-band top and 0.10 eV below the conduction-band bottom.", "Counting from the valence-band top, the study from r²SCAN+rVV10's energies, in the same gap, has (+1/0) at 0.90 eV; (0/−1) at 1.01 eV.", "At a charge of +1, it has 4 As at 2.45 Å, where Si had 4 As at 2.37 Å. At a charge of 0, with one unpaired electron and 62% of the atoms' spin on five As, it has 4 As at 2.51 Å, where Si had 4 As at 2.37 Å. At a charge of −1, it has 4 As at 2.57 Å, where Si had 4 As at 2.37 Å.", "The charge 0 is stable by only 0.04 eV, which is within this method's error, so it may not be stable at all. The level (0/−1) lies so near the conduction-band bottom that the charge −1 may not be stable.", "The remaining notes are on the crystal's structure and ground state.", "At its size, the gap in r²SCAN+rVV10 is typically 20 to 40% too narrow, by our tests, and can be under half the real one."], "on_the_method": {"known_error": "This sort of defect wasn't checked systematically, but donors' levels deeper than 0.1 eV were 0.3 eV from measured ones on average, and anion vacancies' 0.5 eV."}}, "run_times": {"this_property": ["Our DFT code, r²SCAN single point (49 atoms, 2×2×2 k-mesh): 42 s on 4 vCPUs (AMD EPYC).", "Our DFT code, r²SCAN single point (49 atoms, 3×3×3 k-mesh): 23 s on 16 vCPUs (AMD EPYC).", "Our DFT code, r²SCAN single point with band energies, 4 runs (49 atoms): from 41 s (3×3×3 k-mesh, bands at 4 k-points) to 87 s (2×2×2 k-mesh, bands at 30 k-points) on 16 vCPUs, summing to 4.3 min.", "Our DFT code, HSE06 single point with band energies (49 atoms, 4 k-points, bands at 1 k-point): 15 min on 32 vCPUs (Intel Xeon).", "Our DFT code, r²SCAN DFPT Γ-point phonons, permittivity and Born charges with their ground state (49 atoms, 3×3×3 k-mesh, further k-points of its own for the field's response): 40 min on 16 vCPUs (Intel Xeon).", "Our DFT code, r²SCAN DFPT Γ-point phonons with their ground state (49 atoms, 4×4×4 k-mesh): 44 min on 16 vCPUs (Intel Xeon).", "pydefect, finite-size charge corrections, 14 runs: 2 to 3 s each on 4 vCPUs, summing to 32 s.", "Its runs, timed or not, include those on the perfect crystal, and the semilocal search for the defect's structures."]}}